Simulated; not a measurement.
{"formula": "C7H8O4", "space_group": "P2_1/c", "property": "orbital make-up of the electronic states", "method": {"name": "r²SCAN+rVV10, with Löwdin's projections of the states", "program": "our DFT code", "known_error": "In our tests on 61 crystals, our DFT code and VASP agreed within 0.05 eV on a centre and 1 point on a share nine times in ten, but another choice of orbitals often changes a share by 10 to 60% of itself, and typically moves a centre by 0.1 eV, or by 0.3 for an early metal's d and 0.7 for a metal's p."}, "notes": ["Our DFT code projects the states on free atoms' orbitals, made orthogonal by Löwdin's method, and our own script averages over energy, so counts and shares are approximate.", "A shell's centre is the mean energy of the middle 80% of its filled states, over all its element's atoms, and its marks are the means around their 10% and 90% points. Its count includes its share of the bonds, so a formally empty shell has one too.", "What a shell has below the lowest energy that is counted, as in the 2s bands of N, O and F, is left out, so its count can be short.", "Energies are from the valence-band top, and states are counted down to −12 eV. A shell may have gaps between its marks, so its centre is a mean and needn't be a level. Weight in a distant band can pull a mark far out, and the centre too.", "The shares of the highest filled and the lowest empty state are means over any states that are degenerate with them. Those within 0.3 eV can differ, since a flatter band nearby can outweigh that state.", "The rest of the states lies in shells that aren't named, such as most elements' outer s, or in no orbital, as between the atoms.", "The remaining notes are on the crystal's structure and ground state.", "In a crystal of molecules, the gap in r²SCAN+rVV10 was typically 35 to 45% narrower than by G₀W₀ in our tests."], "structure": {"cell": {"a": 9.347, "b": 6.335, "c": 11.26, "beta": 95.21}, "sites": [["C", "4e", 0.0351, 0.0342, 0.3487], ["C", "4e", 0.1933, 0.0587, 0.3466], ["C", "4e", 0.2199, 0.2299, 0.9028], ["C", "4e", 0.2531, 0.032, 0.2231], ["C", "4e", 0.2758, 0.6106, 0.9288], ["C", "4e", 0.3584, 0.6538, 0.7374], ["C", "4e", 0.4136, 0.6455, 0.869], ["H", "4e", 0.1662, 0.0097, 0.1533], ["H", "4e", 0.2119, 0.7552, 0.9245], ["H", "4e", 0.2904, 0.5598, 0.0216], ["H", "4e", 0.3089, 0.1777, 0.2035], ["H", "4e", 0.3009, 0.6973, 0.2194], ["H", "4e", 0.4427, 0.6416, 0.6767], ["H", "4e", 0.4689, 0.712, 0.4024], ["H", "4e", 0.4857, 0.5105, 0.8857], ["O", "4e", 0.0179, 0.6919, 0.0841], ["O", "4e", 0.0475, 0.0971, 0.6925], ["O", "4e", 0.0982, 0.1599, 0.95], ["O", "4e", 0.3261, 0.1239, 0.9167]], "relaxed_in": "r²SCAN+rVV10", "starting_structure": "a measured one from the Crystallography Open Database"}, "values": {"filled_shells": {"C 2p": {"electrons_per_atom": 2.7, "centre_eV": -3.87, "lower_mark_eV": -8.6, "upper_mark_eV": -1.3}, "H 1s": {"electrons_per_atom": 0.8, "centre_eV": -4.07, "lower_mark_eV": -10.0, "upper_mark_eV": -1.1}, "O 2p": {"electrons_per_atom": 4.3, "centre_eV": -3.58, "lower_mark_eV": -8.0, "upper_mark_eV": -0.4}}, "shares_within_0.3_eV_of_the_valence_band_top_percent": {"O 2p": 73, "C 2p": 19, "H 1s": 4, "the rest": 3}, "shares_within_0.3_eV_of_the_conduction_band_bottom_percent": {"O 2p": 80, "C 2p": 7, "H 1s": 1, "the rest": 12}, "shares_of_the_highest_filled_state_percent": {"O 2p": 71, "C 2p": 21, "H 1s": 5, "the rest": 3}, "shares_of_the_lowest_empty_state_percent": {"O 2p": 77, "C 2p": 11, "H 1s": 1, "the rest": 12}}, "ground_state": {"method": "r²SCAN+rVV10", "program": "our DFT code", "energy_above_hull_meV_per_atom": 335, "magnetic_order": "none"}, "notes_on_the_results": {"notes": ["The remaining notes are on the crystal's structure and ground state.", "Its volume ends 6% smaller than in the measured structure from which it began. The calculation leaves out thermal and zero-point expansion."]}, "run_times": {"this_property": ["Our DFT code, r²SCAN+rVV10 single point with density of states (76 atoms, 36 k-points, 270-point k-mesh for the density of states): 3.1 min on 16 vCPUs (Intel Xeon)."]}}